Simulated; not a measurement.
{"formula": "ZnMoO4", "space_group": "P2/c", "property": "vacancy", "of": {"defect": "Zn vacancy", "charge": 0}, "method": {"name": "r²SCAN supercell, relaxed in a fixed cell", "program": "dft", "known_error": "In 25 pure metals the vacancy's energy was 0.3 eV from the measured one on average and up to 1.1 eV off, and five vacancies other than O's in compounds with a gap were 0.2 to 1.1 eV too low; no alloy or metallic compound was checked, and of magnetic compounds only two oxides, whose O vacancies were 0.3 and 0.9 eV too high."}, "notes": ["It is in a supercell of 96 atoms that repeats every 11.0 Å.", "In the compound the chemical potential of Zn is at most its element's, and wherever it is lower, the vacancy costs less by as much.", "Only the neutral defect was calculated, though in a crystal with a gap a charged one may cost less.", "The remaining notes are on the crystal's structure and ground state.", "The gap in r²SCAN is typically 20 to 30% too narrow, by our tests."], "caution": "Some of these results are doubtful; see the notes after them.", "values": {"formation_energy_with_its_atom_put_in_its_element_eV": 6.5, "element_as": "hcp Zn (space group P6_3/mmc)", "change_of_net_moment_muB": 0.0}, "structure": {"cell": {"a": 4.677, "b": 5.742, "c": 4.869, "beta": 90.12}, "sites": [["Zn", "2e", 0, 0.1873, 0.25], ["Mo", "2f", 0.5, 0.6898, 0.25], ["O", "4g", 0.2444, 0.1233, 0.5942], ["O", "4g", 0.2825, 0.3945, 0.0598]], "relaxed_in": "r²SCAN", "starting_structure": "a calculated one from the Materials Project"}, "ground_state": {"method": "r²SCAN", "program": "dft", "energy_above_hull_meV_per_atom": 0, "magnetic_order": "none"}, "notes_on_the_results": {"notes": ["With no atom moved, it would take 7.59 eV in a run without spin, and perhaps far less with spin.", "Relaxing moves the nearest atoms: 6 O by between 0.08 Å inwards and 0.17 Å outwards. That counts only the distance from the site, and the whole move is up to 0.72 Å. The distances that shorten by 0.4 Å or more, to under 3.6 Å, are 1 O–O from 2.75 to 1.41 Å, 2 Mo–O from 3.72 to 3.11 Å, 2 O–Zn from 3.41 to 2.90 Å and 2 O–O from 4.07 to 3.43 Å.", "The crystal's gap in r²SCAN is 2.53 eV, and the vacancy leaves no level deep in it, and no free electrons or holes. Its empty levels lie down to about 0.1 eV under the conduction band, and its filled levels lie up to about 0.1 eV above the valence band.", "A learned potential (PET-OMat) gave DFT its first guess, and found no other low minimum by pushing the atoms around this vacancy. Four further starting structures for DFT had a new bond between two of the vacancy's anions. One of those gave the lowest form. Also relaxed: the same site from its first guess, 0.15 eV higher (its largest move is O's 0.17 Å); the same site from a starting structure with bonded anions, 0.48 eV higher (its largest move is O's 1.10 Å and its shortest new contact is O–O at 1.40 Å); the same site from a starting structure with bonded anions, 1.17 eV higher (its largest move is O's 1.64 Å, its shortest new contact is O–O at 1.33 Å and its highest filled level lies about 0.9 eV above the valence band)."]}, "run_times": {"this_property": ["The learned potential PET-OMat, relaxations of a supercell with a vacancy (95 atoms, 1 defect position): 74 s on 16 vCPUs (Intel Xeon).", "r²SCAN relaxation in a fixed cell, 7 runs (9 k-points): from 53 s (95 atoms, 6 steps) to 2.4 min (95 atoms, 15 steps) on 16 vCPUs (AMD EPYC), summing to 10 min.", "r²SCAN single point, 12 runs (95 atoms): from 26 s (9 k-points) to 78 s (9 k-points, spin-polarised) on 16 vCPUs (AMD EPYC), summing to 12 min.", "r²SCAN single point, 2 runs (12 atoms): 5 s (72 k-points) and 8 s (128 k-points) on 4 vCPUs (Intel Xeon 6975P-C).", "Together these used 6.3 vCPU-hours.", "Its runs, timed or not, include those on the perfect crystal, but not any shared ones behind its element's energy."]}}